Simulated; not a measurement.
{"film": "amorphous In–Ga–Zn oxide (In:Ga:Zn = 5:1:6)", "defect": "one H in an oxygen vacancy", "method": "Plane-wave PAW DFT in VASP 6.6.1, with the potentials In_d, Ga_d_GW, Zn, O and H, at 450 eV, in a periodic amorphous cell of about 72 metal atoms, made self-consistent at the one k-point (¼, ¼, ¼). Each run begins with a rough one in PBEsol, which in a charged cell gives a BRMIX warning, as it starts from neutral atoms. Every run is a single point at a structure that r²SCAN relaxed in our DFT code, in a cell that a learned potential had quenched. A defect's structure is a minimum from a search about one site. It needn't be the lowest there, nor its charge the stable one. The cell has one defect for about 100 O, and a uniform background cancels any charge. Its O are matched to the perfect film's by the least movement, which also names any vacant site, and a distance from the defect is from the nearest of that site and its H. r²SCAN and LAK are meta-GGAs, and HSE06 is a screened hybrid. A hyperfine coupling, as ESR or ENDOR sees it, is between the cell's one unpaired electron and a nucleus, with the atoms at rest, scalar relativity and no spin–orbit coupling. It has an isotropic (Fermi contact) part and a dipolar one, and its principal values include both. The core's polarisation is included for O, and left out for the metals. The nuclear g-factors are 5.586 for ¹H, −0.758 for ¹⁷O, 1.231 for ¹¹⁵In, 1.344 for ⁶⁹Ga and 0.350 for ⁶⁷Zn, from PySCF's table. An atom's spin is that within its own sphere, so the atoms' spins add up to less than one, and H's small sphere holds only about 37% of a neutral H atom's. The spread is the share of the atoms over which the spin lies, by the participation ratio of their spins' sizes. The pattern's standard deviation is that in field of all the ESR lines together, resolved splittings included, from the couplings of all the cell's In, Ga and H, taken as those isotopes, over all directions, at a g of 2 and in a much greater field. It isn't one line's width, and where one nucleus gives most of it, ESR may see separate lines. In, Ga and Zn count as bonded to O within 2.65, 2.35 and 2.5 Å, and to H within 2.45, 2.2 and 2.25, and H to O within 1.3.", "film's_making": "The film is modelled by 7 cubic, periodic and stoichiometric cells of 162 atoms, with no surface and no hydrogen of their own. A learned potential cooled each from a melt, at 10 K/ps from 1,900 to 700 K, at no pressure. 1 more of this film's cells was dropped for beginning to crystallise. r²SCAN relaxed the cells to zero pressure, though a cube keeps a shear stress of about 1 GPa, and aged them: it put a vacancy (neutral, and +2) or a proton at each O, or a hydride beside each metal atom, relaxed, undid that and relaxed again, and kept any form that was over 0.04 eV lower with no O–O or metal–metal bond. A wider search can still find lower ones. A sputtered or ALD film isn't made so, and its structure may differ.", "known_errors": "Such a form is almost never the stable one, and many sites have none. Of about 2,100, 99% lay over the mean of the two neighbouring charges in HSE06, and a neutral H atom by 1.7 to 3.2 eV. In eight small radicals in r²SCAN, each element's largest principal values were on average within 3% of those of PySCF with all electrons. In another, whose spin lies in a p orbital of O, r²SCAN's isotropic part there was 50% too large, and HSE06's 4%. At a Zn with spin in its d shell, the core's term that is left out can exceed the isotropic coupling. In six defects' cells in r²SCAN, four k-points moved the largest isotropic coupling by at most 3%, though in three the gap closed, so a larger cell, which wasn't tried, might not hold the electron so. LAK's and HSE06's values are at r²SCAN's structure, and would differ at their own. No second code has repeated a film.", "lab_check": "Against the largest principal values at ten nuclei, of interstitial Zn in ZnSe, H in CaF₂, muonium in MgO and the radicals ZnH, GaO and InO, HSE06's median miss was 5%, with eight within 30%, which passes our bars of 15% and three quarters. r²SCAN's was 5%, and LAK's 6%. But the only Ga and In among them, in GaO and InO, were 46 and 68% too small in HSE06, 30 and 44% in r²SCAN, and 10 and 12% in LAK. We found no measured coupling of a vacancy, or in a film.", "series": "Hyperfine couplings: single H atoms in oxygen vacancies in amorphous In–Ga–Zn oxide (In:Ga:Zn = 5:1:6)", "cell": {"name": "cell 1, site 149", "atoms_with_no_defect": "In30 Ga6 Zn36 O90", "side_Å": 12.66, "film's_density_g/cm³": 6.14}, "charge": "0", "hydrogen_is": "H on metal", "metals_about_the_vacant_site_in_the_perfect_film": "In2Zn2", "atoms_within_4_Å_of_the_defect_or_described_below,_by_their_numbers_in_this_cell,_xyz_in_Å": "the vacant site: -2.38 -0.11 0.37; H 161: 0.00 0.00 0.00; Zn 61: -0.19 0.33 1.55; Zn 40: 0.60 -1.50 -0.50; In 25: -2.22 -0.15 -1.42; In 5: -4.15 0.39 1.20; O 143: -0.68 1.37 -1.67; In 13: -2.27 -2.52 1.04; O 129: -1.29 -2.11 -0.79; O 82: 2.15 -0.49 -1.31; O 91: -4.02 -1.65 1.76; O 92: -0.94 -1.33 2.28; In 26: 1.62 1.52 -1.58; Zn 58: -1.66 2.49 -0.35; O 121: -0.90 2.18 1.55; O 115: -3.30 1.87 -1.55; O 133: 1.50 0.37 2.55; O 113: 1.56 -2.36 0.98; O 141: -3.13 0.59 3.19; O 109: -5.33 -0.11 -0.51; O 88: 2.04 2.41 0.34; O 96: -4.46 2.46 0.97; O 85: -3.25 -1.39 -2.76; Zn 50: 1.57 -1.56 2.76; Zn 51: 3.19 -1.56 0.02; Zn 42: 3.00 1.22 1.64; Zn 62: -5.41 -2.10 0.10; Zn 71: -2.12 2.28 3.10; O 101: -3.82 -3.47 -0.20; O 94: 1.17 -2.95 -1.95; In 8: -2.00 -1.11 4.03; Zn 63: 1.82 -1.28 -3.11; O 90: 1.18 0.87 -3.55; In 17: -0.67 -3.96 -1.72; Zn 65: -3.71 2.42 -3.39", "about_this_form": ["In r²SCAN this form's highest filled level lies over the conduction edge or within 0.3 eV of it, so in a larger cell the band may take its electrons."], "electrons": "one more than O²⁻, OH⁻, H⁻ and H₂ need", "spin's_spread": {"r²SCAN": 0.073, "LAK": 0.067, "HSE06": 0.058}, "atom_with_the_most_spin_in_its_sphere": {"r²SCAN": "In 25", "LAK": "In 25", "HSE06": "In 25"}, "nuclei,_which_are_any_H_and_the_atoms_with_the_most_spin_or_contact_density": [{"nucleus": "¹H of atom 161", "neighbours_(and_how_many_O_each_metal_has)": "Zn at 1.60 Å (3 O), Zn at 1.69 Å (4 O); nearest O at 2.27 and 2.57 Å", "spin_in_s,_p_and_d": {"r²SCAN": "0.018 0.000 0.000", "LAK": "0.016 0.000 0.000", "HSE06": "0.015 0.000 0.000"}, "isotropic_coupling_MHz": {"r²SCAN": 72.5, "LAK": 62.7, "HSE06": 57.7}, "principal_values_MHz": {"r²SCAN": [71.0, 71.1, 75.3], "LAK": [61.1, 61.3, 65.7], "HSE06": [55.9, 56.0, 61.2]}}, {"nucleus": "¹¹⁵In of atom 25", "neighbours": "O at 2.09, 2.19, 2.26 and 2.30 Å; nearest metal Zn at 2.90 Å", "from_the_defect_Å": 1.79, "in_the_perfect_film": "O at 2.07, 2.08, 2.17, 2.17 and 2.23 Å; nearest metal Zn at 3.01 Å", "moved_from_there_Å": 0.49, "spin_in_s,_p_and_d": {"r²SCAN": "0.085 0.054 0.010", "LAK": "0.089 0.064 0.008", "HSE06": "0.101 0.056 0.011"}, "isotropic_coupling_MHz": {"r²SCAN": 2668, "LAK": 2630, "HSE06": 2856}, "principal_values_MHz": {"r²SCAN": [2603, 2610, 2790], "LAK": [2557, 2564, 2770], "HSE06": [2786, 2792, 2990]}}, {"nucleus": "¹¹⁵In of atom 5", "neighbours": "O at 2.11, 2.12, 2.13, 2.15 and 2.25 Å; nearest metal Zn at 2.99 Å", "from_the_defect_Å": 2.02, "in_the_perfect_film": "O at 2.06, 2.13, 2.16, 2.17, 2.17 and 2.28 Å; nearest metal Zn at 3.09 Å", "moved_from_there_Å": 0.06, "spin_in_s,_p_and_d": {"r²SCAN": "0.027 0.030 0.012", "LAK": "0.026 0.033 0.012", "HSE06": "0.031 0.031 0.012"}, "isotropic_coupling_MHz": {"r²SCAN": 790, "LAK": 736, "HSE06": 832}, "principal_values_MHz": {"r²SCAN": [750, 753, 866], "LAK": [691, 694, 822], "HSE06": [789, 792, 915]}}, {"nucleus": "¹⁷O of atom 115", "neighbours_(and_how_many_O_each_metal_has)": "Zn at 1.96 Å (4 O), Zn at 2.13 Å (4 O), In at 2.17 Å (5 O), In at 2.30 Å (4 O)", "from_the_defect_Å": 2.91, "in_the_perfect_film": "Zn at 2.01 Å (4 O), Zn at 2.02 Å (4 O), Zn at 2.08 Å (5 O), In at 2.17 Å (5 O)", "moved_from_there_Å": 1.17, "spin_in_s,_p_and_d": {"r²SCAN": "0.007 0.049 0.000", "LAK": "0.007 0.051 0.000", "HSE06": "0.008 0.049 0.000"}, "isotropic_coupling_MHz": {"r²SCAN": -59.6, "LAK": -61.3, "HSE06": -64.7}, "principal_values_MHz": {"r²SCAN": [-50.1, -50.3, -78.4], "LAK": [-51.8, -52.2, -79.9], "HSE06": [-54.5, -54.7, -84.8]}}, {"nucleus": "¹⁷O of atom 129", "neighbours_(and_how_many_O_each_metal_has)": "Zn at 2.00 Å (4 O), In at 2.11 Å (5 O), In at 2.17 Å (5 O), In at 2.26 Å (4 O)", "from_the_defect_Å": 2.55, "in_the_perfect_film": "Zn at 2.02 Å (5 O), In at 2.09 Å (5 O), In at 2.13 Å (6 O), In at 2.23 Å (5 O)", "moved_from_there_Å": 0.23, "spin_in_s,_p_and_d": {"r²SCAN": "0.004 0.043 0.000", "LAK": "0.005 0.046 0.000", "HSE06": "0.005 0.042 0.000"}, "isotropic_coupling_MHz": {"r²SCAN": -39.1, "LAK": -42.3, "HSE06": -43.2}, "principal_values_MHz": {"r²SCAN": [-30.4, -30.8, -56.1], "LAK": [-34.0, -34.1, -58.8], "HSE06": [-34.4, -34.8, -60.3]}}, {"nucleus": "⁶⁷Zn of atom 65", "neighbours": "O at 1.93, 1.96, 2.02 and 2.07 Å; nearest metal In at 2.86 Å", "from_the_defect_Å": 4.72, "in_the_perfect_film": "O at 1.94, 1.99, 2.01 and 2.03 Å; nearest metal Zn at 2.85 Å", "moved_from_there_Å": 0.11, "spin_in_s,_p_and_d": {"r²SCAN": "0.003 0.002 0.002", "LAK": "0.003 0.002 0.002", "HSE06": "0.003 0.002 0.001"}, "isotropic_coupling_MHz": {"r²SCAN": 15.1, "LAK": 13.4, "HSE06": 13.7}, "principal_values_MHz": {"r²SCAN": [14.3, 14.6, 16.4], "LAK": [12.6, 12.9, 14.8], "HSE06": [13.0, 13.2, 14.9]}}, {"nucleus": "¹¹⁵In of atom 17", "neighbours": "O at 2.08, 2.12, 2.13, 2.15 and 2.17 Å; nearest metal Zn at 3.02 Å", "from_the_defect_Å": 4.37, "in_the_perfect_film": "O at 2.08, 2.09, 2.10, 2.13 and 2.15 Å; nearest metal Zn at 3.05 Å", "moved_from_there_Å": 0.15, "spin_in_s,_p_and_d": {"r²SCAN": "0.002 0.002 0.001", "LAK": "0.002 0.002 0.001", "HSE06": "0.002 0.002 0.001"}, "isotropic_coupling_MHz": {"r²SCAN": 56.6, "LAK": 48.3, "HSE06": 56.4}, "principal_values_MHz": {"r²SCAN": [53.6, 53.8, 62.4], "LAK": [45.1, 45.3, 54.5], "HSE06": [52.9, 53.2, 63.1]}}], "ESR_pattern's_standard_deviation_mT": {"whole": {"r²SCAN": 285.9, "LAK": 280.6, "HSE06": 305.6}, "without_the_nucleus_that_adds_most": {"r²SCAN": 82.0, "LAK": 76.2, "HSE06": 86.2}}, "run_times": ["r²SCAN single point with spin, and hyperfine couplings, in VASP (162 atoms): 2,870 s on 16 vCPUs (AMD EPYC).", "LAK single point with spin, and hyperfine couplings, in VASP (162 atoms): 1,641 s on 16 vCPUs (Intel Xeon).", "HSE06 single point with spin, and hyperfine couplings, in VASP (162 atoms): 3,772 s on 32 vCPUs (AMD EPYC)."]}